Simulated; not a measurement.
{"formula": "Bi2Ge3O9", "space_group": "P6_3/m", "property": "the elastic constants, and the bulk, shear and Young's moduli", "method": {"name": "small strains, starting from the crystal as relaxed in LDA", "program": "our DFT code", "run_in": "LDA", "as_run": ["Our DFT code strained the relaxed crystal, in LDA."], "in_general": "The cell is strained slightly along each independent direction, its atoms are relaxed, and the elastic constants are read from the stresses, in the ground state's own method and magnetic order. The moduli are Hill's means for a dense polycrystal at 0 K. They say how a perfect crystal gives at first, and nothing of when it yields or breaks. Our DFT code, VASP or ABINIT gives the forces and stresses, and our own scripts fit the constants to them. Outside our DFT code they also relax the atoms, and they correct VASP's stress for its cutoff."}, "notes": ["Our DFT code strained the relaxed crystal, in LDA."], "structure": {"cell": {"a": 6.845, "c": 9.823}, "sites": [["Bi", "4f", "1/3", "2/3", 0.0346], ["Ge", "6h", 0.2966, 0.0766, 0.25], ["O", "6h", 0.0683, 0.7948, 0.25], ["O", "12i", 0.074, 0.6431, 0.6017]], "relaxed_in": "LDA", "starting_structure": "a measured one from the Crystallography Open Database"}, "values": {"bulk_modulus_in_GPa": 61, "shear_modulus_in_GPa": 34, "Young's_modulus_in_GPa": 86}, "notes_on_the_results": {"notes": ["Elastic constants in GPa (atoms relaxed under strains of about 1%, x along a and y in the plane of a and b): C₁₁ = 122, C₁₂ = 30.0, C₁₃ = 39.1, C₃₃ = 89.4, C₄₄ = 27.3.", "A polycrystal, by Hill's mean: bulk modulus 60.7 GPa, shear modulus 34.1 GPa, Young's modulus 86.1 GPa, Poisson's ratio 0.26."]}, "run_times": {"this_calculation": ["Our DFT code, LDA relaxation in a fixed cell for the elastic constants, 5 runs (28 atoms, 75 k-points): from 10 s (1 step) to 52 s (6 steps) on 16 vCPUs, summing to 1.9 min."]}}